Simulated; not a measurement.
{"formula": "MnAs", "space_group": "P6_3/mmc", "property": "plasma frequency and Fermi velocity", "method": {"name": "r²SCAN", "program": "The DFT code and BoltzTraP2 26.3.1", "known_error": "In our tests on 28 metals, its plasma frequencies missed the measured ones by 13% in the median and were mostly too high, most of all in the magnets Fe and FeSn, at 1.7 and 2.6 times the measured."}, "notes": ["BoltzTraP2 interpolated the bands from 1225 irreducible k-points. The sums over the Fermi surface are at 300 K, without spin–orbit coupling. The plasma frequency is Drude's, unscreened. All electrons are taken to have one mean free path λ, which isn't calculated. Correlations that make electrons heavier are left out.", "These are the figures of the magnetic order that is given, and can change much with that order.", "The remaining notes are on the crystal's structure and ground state.", "r²SCAN can give a metal moments that are too large, or that the real one lacks, and can choose the wrong order.", "r²SCAN's large moments on Mn made several metals' volumes over 5% too large in our tests."], "caution": "Some of these results are doubtful; see the notes after them.", "structure": {"cell": {"a": 3.749, "c": 5.72}, "sites": [["Mn", "2a", 0, 0, 0], ["As", "2c", "1/3", "2/3", 0.25]], "relaxed_in": "r²SCAN", "starting_structure": "a calculated one from the Materials Project"}, "values": {"plasma_frequency_eV": 5.04, "rms_fermi_velocity_1e5_m_per_s": 6.56, "resistivity_times_mean_free_path_1e-16_ohm_m2": 13.5, "lowest_plasma_frequency_eV": 4.9, "highest_plasma_frequency_eV": 5.31, "resistivity_times_mean_free_path_along_best_axis_1e-16_ohm_m2": 12.1, "resistivity_times_mean_free_path_along_worst_axis_1e-16_ohm_m2": 14.3, "spin_polarisation_of_current_percent": 51}, "measured": ["Measured: plasma energy 3.03 eV (polycrystal, optical measurement)."], "ground_state": {"method": "r²SCAN", "program": "dft", "energy_above_hull_meV_per_atom": 0, "magnetic_order": "ferromagnetic"}, "notes_on_the_results": {"notes": ["The plasma frequency is 4.90 eV in the ab plane and 5.31 along c, with a root mean square of 5.04.", "The resistivity times λ is 14.3 × 10⁻¹⁶ Ω m² in the ab plane and 12.1 along c, with a harmonic mean of 13.5.", "The mean plasma frequency is 4.39 eV for the majority spin and 2.48 eV for the minority spin, which add in squares. In these sums the two spins have 0.21 and 0.18 states per eV and atom, with root-mean-square velocities of 7.83 and 4.72 × 10⁵ m/s. With one relaxation time, the current's spin polarisation is 51%, in favour of the majority spin.", "These figures aren't quite converged: between the two densest k-meshes that were used, the lowest, the middle and the highest plasma frequency differ by 0.10, 0.15 and 0.44 eV, and their root mean square by 5%.", "The remaining notes are on the crystal's structure and ground state.", "The crystal's relaxation began in space group Pnma with 8 atoms in the primitive cell, and ended within 0.03 Å of the higher symmetry of space group P6_3/mmc."]}, "run_times": {"this_property": ["r²SCAN single point with band energies, 6 runs (4 atoms, 3,000 k-points, spin-polarised): from 20 s (bands at 613 k-points) to 36 s (bands at 478 k-points) on 16 vCPUs, summing to 2.5 min.", "BoltzTraP2, band interpolation and Boltzmann transport, 3 runs (4 atoms, 9 bands): from 19 s (192 irreducible k-points) to 20 s (1,225 irreducible k-points) on 4 vCPUs (Intel Xeon), summing to 59 s.", "Together these used 45 vCPU-minutes."]}}